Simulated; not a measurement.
{"formula": "TlV2Cl6", "space_group": "C2/m", "property": "magnetocrystalline anisotropy and orbital moments", "method": {"name": "r²SCAN with spin–orbit coupling, by second variation with a local stand-in for r²SCAN's exchange–correlation kernel in the spins' response", "program": "dft", "known_error": "On 20 ferromagnetic metals in our tests, given their measured structures and orders, it had the measured easy direction for 15 and the anisotropy constant within a factor of two for 10, but another order can reverse its sign."}, "notes": ["These values belong to the calculated collinear order, which may well not be the real one, and another order would have others.", "The finest k-mesh has 1,440 points, with 136 empty bands and a smearing of 0.1 eV.", "The remaining notes are on the crystal's structure and ground state.", "r²SCAN+U+rVV10 can choose the wrong magnetic order, or give one to a crystal that really has none.", "With a U, an order of the d orbitals can distort a crystal far more than it really does."], "caution": "The crystal's structure or ground state is in some doubt; see the notes after the results.", "structure": {"cell": {"a": 6.335, "b": 10.958, "c": 6.906, "beta": 90.67}, "sites": [["Tl", "2a", 0, 0, 0], ["V", "4h", 0, 0.3329, 0.5], ["Cl", "4i", 0.3771, 0, 0.2961], ["Cl", "8j", 0.1862, 0.1847, 0.6997]], "relaxed_in": "r²SCAN+U+rVV10 (U = 1 eV on V)", "starting_structure": "a calculated one from the Alexandria database"}, "values": {"anisotropy_constant_MJ_per_m3": null}, "ground_state": {"method": "r²SCAN+U+rVV10", "program": "dft", "energy_above_hull_meV_per_atom": 28, "magnetic_order": "ferromagnetic", "kind_of_order_is_decided_in_this_method": false}, "notes_on_the_results": {"notes": ["None of the figures below is given as a value, since it is an oxide or a halide that comes out as a metal, which is often false and then spoils the anisotropy.", "Spin–orbit coupling is added to the collinear state by second variation. In r²SCAN the spin moments within atomic spheres are V 2.14 μB. This calculation leaves out the U, so its moments and gap differ from the ground state's. The net spin moment gives μ₀M = 0.24 T.", "The easiest direction comes out as b. Spins along [−0.48 0 1] cost 0.0149 meV per magnetic atom more, and along [1 0 0.41], the hardest, 0.1557. The barrier between the first two is K = 0.0199 MJ/m³, to within about 0.0050 from the k-points and their smearing.", "Orbital moments within atomic spheres, in second variation, with the spins along b and then along [−0.48 0 1], and positive where parallel to the atom's spin: V −0.041 and −0.044 μB.", "The remaining notes are on the crystal's structure and ground state.", "The crystal's relaxation began in space group P-31m with 9 atoms in the primitive cell, and didn't keep that symmetry.", "The magnetic order is undecided, since the lowest states are too close to rank with confidence.", "The crystal comes out as a metal with its U, which suits insulators: a U favours moments, and an order of charges or orbitals that would open a gap can be missed."]}, "run_times": {"this_property": ["r²SCAN single point with force-theorem magnetic anisotropy, 2 runs (9 atoms, 180 k-points, spin-polarised): 59 s and 6.4 min (1,440-point k-mesh for the non-self-consistent bands) on 16 vCPUs (Intel Xeon).", "pymatgen, Ewald sums of magnetic dipoles: 1 s on 4 vCPUs (AMD EPYC).", "Together these used 2.0 vCPU-hours."]}}